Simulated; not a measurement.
{"series": "Ions by the loss of F from Mo(NtBu)ₙF2, in the gas", "what_changes": "the number of NtBu ligands, n", "about": "These values are gathered from the members' own records, and the series may have further members that aren't given here. A pair of members is compared in the methods that have both. The methods disagree on it if two put it in opposite orders, each by more than any stated margin, and it's otherwise too close to tell if one is within that margin. Signs are counted likewise. A percentage is null where the mean size is within the margin. Agreement between methods doesn't show that they're right.", "quantities": [{"quantity": "the threshold at 0 K of dissociative attachment, with the electron on what is lost, in eV", "methods_and_checks": ["A threshold is the least energy that an electron has to bring for the parts at rest, with no barrier or resonance calculated, and a negative one means that the step gives out energy. Single points in PySCF, in a triple-zeta basis with diffuse functions (quadruple zeta for CCSD(T)), on ωB97X-D3(BJ) structures, with a shared spin–orbit shift and, unless the value is vertical, zero-point energy. A member may never have been made. Each ion has the lowest form that any start reached. Other isomers weren't searched for, and may lie lower. Thresholds of attachment aren't checked against measurements."], "members": [{"member": "e⁻ + MoF2 → MoF + F⁻", "ωB97M-V": 1.92, "PBE0-D3(BJ)": 1.9, "r²SCAN-D4": 1.96, "B2GP-PLYP-D3(BJ)": 1.92, "CCSD(T)": 1.91}, {"member": "e⁻ + Mo(NtBu)F2 → Mo(NtBu)F + F⁻", "ωB97M-V": 2.03, "PBE0-D3(BJ)": 1.99, "r²SCAN-D4": 2.1, "B2GP-PLYP-D3(BJ)": 1.96}, {"member": "e⁻ + Mo(NtBu)2F2 → Mo(NtBu)2F + F⁻", "ωB97M-V": 2.03, "PBE0-D3(BJ)": 2.14, "r²SCAN-D4": 2.31, "B2GP-PLYP-D3(BJ)": 2.34}], "agreement": {"margin": 0.05, "all methods": {"on_each_member's_sign": {"agree": 3, "disagree": 0}, "on_each_pair's_order": {"agree": 1, "disagree": 0, "too_close_to_tell": 2}}, "PBE0-D3(BJ) against ωB97M-V": {"on_each_member's_sign": {"agree": 3, "disagree": 0}, "on_each_pair's_order": {"agree": 2, "disagree": 0, "too_close_to_tell": 1}, "mean_difference": 0.0167, "mean_absolute_difference_as_percent_of_the_mean_size": 2.8, "mean_absolute_difference_in_changes_between_members_as_percent_of_their_mean_size": 136.4}, "r²SCAN-D4 against ωB97M-V": {"on_each_member's_sign": {"agree": 3, "disagree": 0}, "on_each_pair's_order": {"agree": 2, "disagree": 0, "too_close_to_tell": 1}, "mean_difference": 0.13, "mean_absolute_difference_as_percent_of_the_mean_size": 6.5, "mean_absolute_difference_in_changes_between_members_as_percent_of_their_mean_size": 218.2}, "B2GP-PLYP-D3(BJ) against ωB97M-V": {"on_each_member's_sign": {"agree": 3, "disagree": 0}, "on_each_pair's_order": {"agree": 1, "disagree": 0, "too_close_to_tell": 2}, "mean_difference": 0.08, "mean_absolute_difference_as_percent_of_the_mean_size": 6.4, "mean_absolute_difference_in_changes_between_members_as_percent_of_their_mean_size": 345.5}}}, {"quantity": "the threshold at 0 K of dissociative ionisation, in eV", "methods_and_checks": ["A threshold is the least energy that an electron has to bring for the parts at rest, with no barrier or resonance calculated, and a negative one means that the step gives out energy. Single points in PySCF, in a triple-zeta basis with diffuse functions (quadruple zeta for CCSD(T)), on ωB97X-D3(BJ) structures, with a shared spin–orbit shift and, unless the value is vertical, zero-point energy. A member may never have been made. Each ion has the lowest form that any start reached. Other isomers weren't searched for, and may lie lower. The check that follows covers only the members that are marked as within it. On 16 measured thresholds of dissociative ionisation (of halomethanes, three hydrides and three carbonyls), ωB97M-V is off by a mean of 0.25 eV (2.1%), which passes the limit of 3% that was set beforehand, as do its trends."], "members": [{"member": "e⁻ + MoF2 → MoF⁺ + F + 2 e⁻", "ωB97M-V": 13.12, "PBE0-D3(BJ)": 13.16, "r²SCAN-D4": 13.51, "B2GP-PLYP-D3(BJ)": 13.18, "CCSD(T)": 13.27}, {"member": "e⁻ + Mo(NtBu)F2 → Mo(NtBu)F⁺ + F + 2 e⁻", "note": "In the reference determinant of B2GP-PLYP-D3(BJ), Mo(NtBu)F⁺ is a mixture of spins (⟨S²⟩ is 2.28, against 2.00 for a pure triplet), which makes B2GP-PLYP-D3(BJ) less sure.", "ωB97M-V": 12.83, "PBE0-D3(BJ)": 12.69, "r²SCAN-D4": 12.8, "B2GP-PLYP-D3(BJ)": 12.82}], "agreement": {"margin": 0.05, "all methods": {"on_each_member's_sign": {"agree": 2, "disagree": 0}, "on_each_pair's_order": {"agree": 1, "disagree": 0}}, "PBE0-D3(BJ) against ωB97M-V": {"on_each_member's_sign": {"agree": 2, "disagree": 0}, "on_each_pair's_order": {"agree": 1, "disagree": 0}, "mean_difference": -0.05, "mean_absolute_difference_as_percent_of_the_mean_size": 0.7, "mean_absolute_difference_in_changes_between_members_as_percent_of_their_mean_size": 62.1}, "r²SCAN-D4 against ωB97M-V": {"on_each_member's_sign": {"agree": 2, "disagree": 0}, "on_each_pair's_order": {"agree": 1, "disagree": 0}, "mean_difference": 0.18, "mean_absolute_difference_as_percent_of_the_mean_size": 1.6, "mean_absolute_difference_in_changes_between_members_as_percent_of_their_mean_size": 144.8}, "B2GP-PLYP-D3(BJ) against ωB97M-V": {"on_each_member's_sign": {"agree": 2, "disagree": 0}, "on_each_pair's_order": {"agree": 1, "disagree": 0}, "mean_difference": 0.025, "mean_absolute_difference_as_percent_of_the_mean_size": 0.3, "mean_absolute_difference_in_changes_between_members_as_percent_of_their_mean_size": 24.1}}}, {"quantity": "the threshold at 0 K of dissociative attachment, with the electron on what remains, in eV", "methods_and_checks": ["A threshold is the least energy that an electron has to bring for the parts at rest, with no barrier or resonance calculated, and a negative one means that the step gives out energy. Single points in PySCF, in a triple-zeta basis with diffuse functions (quadruple zeta for CCSD(T)), on ωB97X-D3(BJ) structures, with a shared spin–orbit shift and, unless the value is vertical, zero-point energy. A member may never have been made. Each ion has the lowest form that any start reached. Other isomers weren't searched for, and may lie lower. Thresholds of attachment aren't checked against measurements."], "members": [{"member": "e⁻ + MoF2 → MoF⁻ + F", "note": "The methods disagree on the spin of MoF⁻: the septet is lower in r²SCAN-D4, by up to 0.07 eV. The relaxed MoF⁻ is taken as the quintet in every method.", "ωB97M-V": 4.38, "PBE0-D3(BJ)": 4.47, "r²SCAN-D4": 4.63, "B2GP-PLYP-D3(BJ)": 4.48, "CCSD(T)": 4.31}, {"member": "e⁻ + Mo(NtBu)F2 → Mo(NtBu)F⁻ + F", "note": "In the reference determinant of B2GP-PLYP-D3(BJ), Mo(NtBu)F⁻ is a mixture of spins (⟨S²⟩ is 2.18, against 2.00 for a pure triplet), which makes B2GP-PLYP-D3(BJ) less sure.", "ωB97M-V": 4.15, "PBE0-D3(BJ)": 4.35, "r²SCAN-D4": 4.62, "B2GP-PLYP-D3(BJ)": 4.15}], "agreement": {"margin": 0.05, "all methods": {"on_each_member's_sign": {"agree": 2, "disagree": 0}, "on_each_pair's_order": {"agree": 0, "disagree": 0, "too_close_to_tell": 1}}, "PBE0-D3(BJ) against ωB97M-V": {"on_each_member's_sign": {"agree": 2, "disagree": 0}, "on_each_pair's_order": {"agree": 1, "disagree": 0}, "mean_difference": 0.145, "mean_absolute_difference_as_percent_of_the_mean_size": 3.4, "mean_absolute_difference_in_changes_between_members_as_percent_of_their_mean_size": 47.8}, "r²SCAN-D4 against ωB97M-V": {"on_each_member's_sign": {"agree": 2, "disagree": 0}, "on_each_pair's_order": {"agree": 0, "disagree": 0, "too_close_to_tell": 1}, "mean_difference": 0.36, "mean_absolute_difference_as_percent_of_the_mean_size": 8.4, "mean_absolute_difference_in_changes_between_members_as_percent_of_their_mean_size": 95.7}, "B2GP-PLYP-D3(BJ) against ωB97M-V": {"on_each_member's_sign": {"agree": 2, "disagree": 0}, "on_each_pair's_order": {"agree": 1, "disagree": 0}, "mean_difference": 0.05, "mean_absolute_difference_as_percent_of_the_mean_size": 1.2, "mean_absolute_difference_in_changes_between_members_as_percent_of_their_mean_size": 43.5}}}]}